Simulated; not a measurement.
{"formula": "C10H18N2O6", "space_group": "P2_1", "property": "Bader charges", "method": {"name": "r²SCAN+rVV10, with Bader's analysis of the density", "program": "our DFT code", "known_error": "In our tests on over 100 crystals, our DFT code's and VASP's mean charges of an element differed by 0.01 e in the median, and by about 0.3 e at most, in perchlorates, where our DFT code's match a calculation with all the electrons."}, "notes": ["Sites are numbered by element in the order of the structure's list, and are given only where an element's atoms differ by 0.05 e or more.", "A Bader charge is not an oxidation state: in a salt it's usually smaller, and in an alloy it also counts how the atoms share the space.", "Our own script averages the atoms' charges, and gives any maximum of the density on a bond between two like atoms of a non-metal or metalloid to those atoms.", "The remaining notes are on the crystal's structure and ground state.", "In a crystal of molecules, the gap in r²SCAN+rVV10 was typically 35 to 45% narrower than by G₀W₀ in our tests."], "values": {"mean_charges_e": {"C": 0.57, "H": 0.24, "O": -1.27, "N": -1.17}, "charges_of_unlike_sites_e": {"C1": -0.07, "C2": -0.06, "C3": 1.69, "C4": 1.72, "C5": 0.28, "C6": 1.78, "C7": 0.02, "C8": 0.01, "C9": 0.31, "C10": 0.02, "H1": 0.52, "H2": 0.14, "H3": 0.5, "H4": 0.08, "H5": 0.51, "H6": 0.07, "H7": -0.01, "H8": 0.66, "H9": 0.0, "H10": 0.04, "H11": 0.51, "H12": 0.03, "H13": 0.05, "H14": 0.51, "H15": 0.02, "H16": 0.52, "H17": 0.05, "H18": 0.03}, "mean_basin_volumes_Å3": {"C": 7.8, "H": 4.6, "O": 17.2, "N": 13.1}}, "structure": {"cell": {"a": 9.571, "b": 6.788, "c": 9.962, "beta": 115.53}, "sites": [["C", "2a", 0.0094, 0, 0.0215], ["C", "2a", 0.0099, 0.976, 0.1555], ["C", "2a", 0.1235, 0.9446, 0.9636], ["C", "2a", 0.1264, 0.8751, 0.2906], ["C", "2a", 0.2446, 0.3586, 0.5599], ["C", "2a", 0.305, 0.4214, 0.723], ["C", "2a", 0.3376, 0.3278, 0.3538], ["C", "2a", 0.3684, 0.4065, 0.507], ["C", "2a", 0.4275, 0.3397, 0.1506], ["C", "2a", 0.4604, 0.4019, 0.3072], ["H", "2a", 0.0237, 0.452, 0.52], ["H", "2a", 0.0885, 0.5335, 0.8295], ["H", "2a", 0.0457, 0.4347, 0.3615], ["H", "2a", 0.0898, 0.5737, 0.0634], ["H", "2a", 0.1248, 0.6209, 0.4757], ["H", "2a", 0.2162, 0.2016, 0.5479], ["H", "2a", 0.2232, 0.3753, 0.2713], ["H", "2a", 0.2542, 0.8288, 0.157], ["H", "2a", 0.337, 0.1664, 0.3549], ["H", "2a", 0.3199, 0.4049, 0.0693], ["H", "2a", 0.3527, 0.8116, 0.8389], ["H", "2a", 0.3795, 0.5669, 0.5065], ["H", "2a", 0.4177, 0.1797, 0.1376], ["H", "2a", 0.4154, 0.048, 0.8568], ["H", "2a", 0.4249, 0.849, 0.6148], ["H", "2a", 0.487, 0.8886, 1.0042], ["H", "2a", 0.4788, 0.349, 0.589], ["H", "2a", 0.4644, 0.5627, 0.3129], ["O", "2a", 0.0948, 0.9846, 0.8337], ["O", "2a", 0.1016, 0.8743, 0.4048], ["O", "2a", 0.2436, 0.7923, 0.287], ["O", "2a", 0.2525, 0.8573, 0.0506], ["O", "2a", 0.2614, 0.5852, 0.7481], ["O", "2a", 0.3999, 0.3058, 0.8171], ["N", "2a", 0.1002, 0.4717, 0.4724], ["N", "2a", 0.4469, 0.9036, 0.8893]], "relaxed_in": "r²SCAN+rVV10", "starting_structure": "a measured one from the Crystallography Open Database"}, "ground_state": {"method": "r²SCAN+rVV10", "program": "our DFT code", "energy_above_hull_meV_per_atom": 123, "magnetic_order": "none"}, "notes_on_the_results": {"notes": ["The remaining notes are on the crystal's structure and ground state.", "Its volume ends 5% smaller than in the measured structure from which it began. The calculation leaves out thermal and zero-point expansion."]}, "run_times": {"this_property": ["Our DFT code, r²SCAN+rVV10 single point with Bader charges (72 atoms, 72 k-points): 52 s on 16 vCPUs (AMD EPYC)."]}}